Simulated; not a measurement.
{"formula": "La3Pd4Zn2", "space_group": "C2/m", "property": "orbital make-up of the electronic states", "method": {"name": "r²SCAN, with Löwdin's projections of the states", "program": "our DFT code", "known_error": "In our tests on 61 crystals, our DFT code and VASP agreed within 0.05 eV on a centre and 1 point on a share nine times in ten, but another choice of orbitals often changes a share by 10 to 60% of itself, and typically moves a centre by 0.1 eV, or by 0.3 for an early metal's d and 0.7 for a metal's p."}, "notes": ["Our DFT code projects the states on free atoms' orbitals, made orthogonal by Löwdin's method, and our own script averages over energy, so counts and shares are approximate.", "A shell's centre is the mean energy of the middle 80% of its filled states, over all its element's atoms, and its marks are the means around their 10% and 90% points. Its count includes its share of the bonds, so a formally empty shell has one too.", "In our tests against measurement (in arXiv:1505.05245 and arXiv:2007.11150), r²SCAN put the d states of Zn and Cd 1.6 to 3.2 eV too high.", "Energies are from the Fermi level, and states are counted down to −12 eV, or −17 for La 5d and Zn 3d. A shell may have gaps between its marks, so its centre is a mean and needn't be a level. Weight in a distant band can pull a mark far out, and the centre too.", "Densities of states are of both spins, and are converged to about 5%, except beside narrow peaks and in dips. Those at the Fermi level are averaged over about 0.1 eV, so beside a steep edge they take in its tail.", "The rest of the states lies in shells that aren't named, such as most elements' outer s, or in no orbital, as between the atoms. Most metals' empty p shells aren't projected on, so their neighbours' counts and shares take in part of that weight.", "The d shell of La is wide enough to take in part of the neighbours' states, so its weight in the filled states and at the Fermi level can be too high.", "The f shell of La is empty in the free atom, so its count is mixed in from other states, and its weight in the filled states and at the Fermi level depends much on the projection."], "structure": {"cell": {"a": 10.238, "b": 4.409, "c": 8.874, "beta": 97.1}, "sites": [["La", "2a", 0, 0, 0], ["La", "4i", 0.3774, 0, 0.6197], ["Pd", "4i", 0.0869, 0, 0.6401], ["Pd", "4i", 0.2799, 0, 0.9114], ["Zn", "4i", 0.3191, 0, 0.2131]], "relaxed_in": "r²SCAN", "starting_structure": "a calculated one from the Alexandria database"}, "values": {"filled_shells": {"La 5d": {"electrons_per_atom": 2.2, "centre_eV": -2.22, "lower_mark_eV": -4.8, "upper_mark_eV": -0.2}, "La 4f": {"electrons_per_atom": 0.2, "centre_eV": -2.24, "lower_mark_eV": -4.2, "upper_mark_eV": -0.2}, "Pd 4d": {"electrons_per_atom": 9.3, "centre_eV": -3.35, "lower_mark_eV": -4.4, "upper_mark_eV": -2.3}, "Zn 3d": {"electrons_per_atom": 10.0, "centre_eV": -7.29, "lower_mark_eV": -7.4, "upper_mark_eV": -7.1}}, "states_at_the_fermi_level_per_eV_per_atom": 0.58, "mean_states_per_eV_per_atom_in_ranges_from_the_fermi_level": {"−1.5 to 0 eV": 0.47, "−0.3 to 0 eV": 0.57, "0 to 0.3 eV": 0.6, "0 to 1.5 eV": 0.83}, "shares_at_the_fermi_level_percent": {"La 5d": 54, "Pd 4d": 11, "La 4f": 5, "the rest": 30}, "states_at_the_fermi_level_per_eV_per_atom_of_its_element": {"La 5d": 0.94, "La 4f": 0.089, "Pd 4d": 0.14, "Zn 3d": 0.009}}, "ground_state": {"method": "r²SCAN", "program": "our DFT code", "energy_above_hull_meV_per_atom": 29, "magnetic_order": "none"}, "notes_on_the_results": {"notes": ["Within 1.5 eV of the Fermi level the density of states, per eV and atom and averaged over about 0.1 eV, is highest (0.99) at +0.85 eV. Within 1.5 eV of the Fermi level it is lowest (0.29) at the lower end of that range.", "The remaining notes are on the crystal's structure and ground state.", "Another structure of this formula, one from Alexandria in space group C2/m too but with its atoms arranged differently, lies 17 meV per atom below the crystal."]}, "run_times": {"this_property": ["Our DFT code, r²SCAN single point with density of states (9 atoms, 324 k-points, 2,048-point k-mesh for the density of states): 71 s on 16 vCPUs (Intel Xeon)."]}}